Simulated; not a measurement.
{"formula": "Cu(SO4)2", "space_group": "C2/m", "property": "magnetic ordering temperature, exchange couplings and magnons", "method": {"name": "r²SCAN+rVV10 fit to collinear orders' energies, with a classical Monte Carlo", "program": "The DFT code and UppASD 6.0.2", "known_error": "Our tests had too few crystals with such spins to give its error."}, "notes": ["These values belong to the calculated collinear order, which may well not be the real one, and another order would have others.", "The couplings are from the energies of collinear orders, with the relaxed crystal held. 10 runs were made, in cells of up to 22 atoms. The k-meshes have 72 to 100 points.", "They are fitted to E = −Σ J e·e over pairs of unit vectors, so a positive J favours parallel spins. There are 5 couplings, out to 8.2 Å, which take in those of longer bonds. The fit has no separate term for one bond within that reach, at 7.56 Å, so its coupling is either missing or taken in by others. They have as many terms as there are energies, so nothing tests the fit.", "The magnons are from linear spin-wave theory without anisotropy.", "This fit gave KCuF₃ five times its measured temperature, so with spins on Cu its temperatures may be far too high.", "The Curie–Weiss temperature is much rougher than an ordering temperature, and can have the wrong sign where couplings compete.", "A coupling's neighbours are the number of such pairs that an atom of its first site has, on average.", "With the same couplings, quantum spins S would have mean-field and Curie–Weiss temperatures (S + 1)/S times as large as these classical ones.", "The remaining notes are on the crystal's structure and ground state.", "Without a U, the gap in r²SCAN+rVV10 of a compound with moments on an open d shell can be several times too narrow.", "r²SCAN+rVV10 can choose the wrong magnetic order, or give one to a crystal that really has none."], "caution": "The crystal's structure or ground state is in some doubt; see the notes after the results.", "values": {"neel_temperature_K": 6.0, "mean_field_temperature_K": 13, "curie_weiss_temperature_K": 9.9, "model_keeps_the_order": true, "magnon_bandwidth_meV": 12, "fastest_magnon_speed_km_per_s": 1.5, "slowest_magnon_speed_km_per_s": 0.52, "mean_spins_with_what_they_induce_μB": {"Cu": 1.0}, "chief_couplings": [{"pair": "Cu–Cu", "distance_Å": 4.57, "neighbours": 2, "spins": "parallel", "J_meV": 1.43}, {"pair": "Cu–Cu", "distance_Å": 5.63, "neighbours": 4, "spins": "opposed", "J_meV": -0.1}, {"pair": "Cu–Cu", "distance_Å": 6.78, "neighbours": 2, "spins": "parallel", "J_meV": 0.01}, {"pair": "Cu–Cu", "distance_Å": 6.93, "neighbours": 4, "spins": "opposed", "J_meV": 0.0}, {"pair": "Cu–Cu", "distance_Å": 8.18, "neighbours": 4, "spins": "parallel", "J_meV": 0.01}]}, "structure": {"cell": {"a": 8.989, "b": 6.781, "c": 4.572, "beta": 83.58}, "sites": [["Cu", "2a", 0, 0, 0], ["S", "4i", 0.2032, 0, 0.3376], ["O", "4i", 0.18, 0, 0.6614], ["O", "4i", 0.3598, 0, 0.2407], ["O", "8j", 0.1161, 0.1678, 0.212]], "relaxed_in": "r²SCAN+rVV10", "starting_structure": "a calculated one from the Alexandria database"}, "ground_state": {"method": "r²SCAN+rVV10", "program": "dft", "energy_above_hull_meV_per_atom": 146, "magnetic_order": "antiferromagnetic", "kind_of_order_is_decided_in_this_method": false}, "notes_on_the_results": {"notes": ["All of one atom's couplings add up to: Cu +3.32 meV. In such a sum each counts as positive where it favours this order. In the model, parallel spins lie 0.39 meV per spin above this order, with the structure held.", "In the model this order is stable against every small turn, so no spiral, canting or other order lies lower.", "The remaining notes are on the crystal's structure and ground state.", "The crystal's relaxation moved far from the starting structure.", "The magnetic order is undecided, since the lowest states are too close to rank with confidence.", "The gap depends on the order: in r²SCAN+rVV10 and on the same k-points, another state, with a net moment of 1.0 μB per formula unit, has a gap that is 0.07 eV narrower."]}, "run_times": {"this_property": ["r²SCAN+rVV10 single point, 10 runs (22 atoms, spin-polarised): from 9 s (75 k-points) to 14 s (72 k-points) on 16 vCPUs (AMD EPYC), summing to 2.0 min.", "UppASD, classical Heisenberg Monte Carlo temperature scan with the model's ground state and spin waves (2 spins and 16 couplings per cell, supercells of some thousands of spins): 26 s on 16 vCPUs (AMD EPYC).", "Together these used 39 vCPU-minutes."]}}